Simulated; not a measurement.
{"formula": "Mg3Pd3Ga2", "space_group": "Cmcm", "property": "Bader charges", "method": {"name": "r²SCAN, with Bader's analysis of the density", "program": "our DFT code", "known_error": "In our tests on over 100 crystals, our DFT code's and VASP's mean charges of an element differed by 0.01 e in the median, and by about 0.3 e at most, in perchlorates, where our DFT code's match a calculation with all the electrons."}, "notes": ["Sites are numbered by element in the order of the structure's list, and are given only where an element's atoms differ by 0.05 e or more.", "A Bader charge is not an oxidation state: in a salt it's usually smaller, and in an alloy it also counts how the atoms share the space.", "Our own script averages the atoms' charges, and gives any maximum of the density on a bond between two like atoms of a non-metal or metalloid to those atoms.", "Electrons between the atoms, as in an electride, count as an atom's unless the density has a maximum there."], "values": {"mean_charges_e": {"Mg": 1.58, "Pd": -1.54, "Ga": -0.06}, "charges_of_unlike_sites_e": {"Pd1": -1.78, "Pd2": -1.42}, "mean_basin_volumes_Å3": {"Mg": 6.3, "Pd": 26.9, "Ga": 18.3}}, "structure": {"cell": {"a": 4.173, "b": 9.953, "c": 13.121}, "sites": [["Mg", "4c", 0, 0.1827, 0.25], ["Mg", "8f", 0, 0.4413, 0.1109], ["Pd", "4c", 0, 0.8981, 0.25], ["Pd", "8f", 0, 0.112, 0.0576], ["Ga", "8f", 0, 0.2602, 0.6]], "relaxed_in": "r²SCAN", "starting_structure": "a calculated one from the Alexandria database"}, "ground_state": {"method": "r²SCAN", "program": "our DFT code", "energy_above_hull_meV_per_atom": 50, "magnetic_order": "none"}, "run_times": {"this_property": ["Our DFT code, r²SCAN single point with Bader charges (16 atoms, 384 k-points): 18 s on 16 vCPUs (AMD EPYC)."]}}